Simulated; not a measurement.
{"material": "amorphous Co₇₉Fe₁₁Y₁₀", "nominal_atomic_percent": {"Co": 79.0, "Fe": 11.0, "Y": 10.0}, "how_its_cells_were_made": "The learned potential PET-OMat-S 1.0 cooled 4 melts of about 100 atoms (starting temperature 1600 to 1800 K) at 13 to 14 K/ps, with its pressure corrected to DFT's, to 45% of their starting temperature, and then to 300 K in a few ps. VASP, in r²SCAN at one k-point, with collinear spin from a ferromagnetic start, then relaxed each glass's atoms and volume at 0 K. So fast a quench leaves more disorder than a real glass has, and the composition may really crystallise or unmix.", "cell": "Number 2 of 4. One cell's values scatter about the glass's.", "atoms_in_the_cell": {"Co": 80, "Fe": 11, "Y": 10}, "structure": {"method": "A learned potential's quench, relaxed in r²SCAN by VASP.", "cubic_cell_side_angstrom": 10.903, "positions_angstrom": {"Co": [[10.64, 9.89, 1.67], [4.42, 3.9, 2.49], [5.39, 2.69, 7.07], [1.61, 3.63, 8.17], [4.83, 9.36, 6.97], [10.68, 10.13, 4.07], [3.5, 9.12, 1.29], [9.54, 4.21, 10.59], [1.99, 10.83, 0.85], [7.32, 9.91, 8.95], [5.04, 1.62, 3.23], [6.63, 3.56, 3.44], [6.51, 8.36, 4.62], [5.21, 2.42, 0.84], [8.93, 2.1, 0.34], [5.28, 0.39, 8.2], [1.49, 3.28, 2.88], [8.24, 5.99, 0.62], [10.35, 6.74, 10.05], [9.87, 9.38, 10.06], [10.8, 1.57, 4.63], [6.33, 5.21, 1.79], [7.04, 3.8, 10.84], [10.67, 0.61, 0.11], [2.73, 2.19, 4.35], [3.0, 3.13, 10.33], [9.76, 1.74, 7.05], [3.45, 1.83, 8.21], [4.05, 0.75, 10.43], [6.21, 6.36, 10.32], [5.44, 2.61, 9.39], [9.32, 0.63, 2.56], [4.07, 0.88, 5.95], [1.37, 1.62, 6.86], [0.7, 6.16, 8.01], [1.81, 1.19, 9.67], [9.59, 6.32, 6.5], [3.91, 4.23, 8.46], [2.22, 7.27, 2.07], [2.58, 4.53, 1.25], [1.83, 0.1, 4.98], [7.21, 1.81, 1.85], [8.15, 2.98, 8.96], [0.87, 2.68, 0.58], [8.38, 3.97, 1.93], [7.93, 7.95, 10.1], [5.37, 0.03, 1.46], [6.87, 10.24, 6.19], [4.76, 4.63, 10.82], [5.58, 5.92, 4.06], [4.4, 7.24, 5.75], [3.29, 9.37, 5.29], [4.84, 3.36, 4.85], [8.58, 2.5, 4.02], [0.21, 0.01, 8.61], [3.06, 3.36, 6.37], [2.95, 8.09, 7.65], [2.5, 10.48, 7.52], [6.19, 4.7, 8.61], [4.94, 5.07, 6.4], [10.25, 2.76, 2.39], [2.25, 9.68, 9.8], [8.71, 9.17, 3.18], [3.05, 1.95, 1.63], [10.06, 4.47, 8.1], [0.89, 8.39, 0.45], [6.45, 1.53, 5.14], [0.06, 10.51, 6.35], [9.44, 7.84, 8.12], [8.93, 0.69, 9.34], [1.73, 9.31, 2.99], [6.71, 0.94, 10.36], [10.74, 7.86, 3.09], [9.31, 7.98, 1.17], [2.7, 5.73, 7.06], [5.24, 10.28, 4.42], [4.27, 6.31, 1.69], [0.85, 4.54, 10.05], [4.66, 6.54, 8.29], [1.0, 0.9, 2.68]], "Fe": [[8.18, 10.37, 0.7], [9.04, 10.07, 7.5], [7.37, 1.22, 7.54], [4.07, 8.13, 3.49], [7.14, 10.88, 3.31], [8.32, 5.61, 9.07], [3.38, 10.89, 3.1], [10.65, 2.42, 9.19], [0.72, 8.57, 8.55], [8.98, 8.67, 5.47], [8.77, 0.41, 5.22]], "Y": [[7.72, 4.01, 6.29], [0.23, 4.09, 5.51], [2.66, 6.58, 10.15], [6.41, 8.2, 1.83], [8.41, 6.23, 3.79], [4.98, 9.03, 9.84], [0.06, 5.53, 1.72], [6.92, 7.39, 7.2], [2.87, 5.46, 4.15], [0.98, 7.91, 5.63]]}}, "density": {"method": "The volume that VASP's r²SCAN gave after the learned potential's quench.", "known_error": "Against 31 measured amorphous metals it was 3% high on average, and its root-mean-square error in a change was 9%.", "g_per_cm3": 7.97}}